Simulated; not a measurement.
{"material": "Ge/In₀.₂₅Al₀.₇₅As₀.₃₇₅P₀.₆₂₅ on Ge(110)", "family": "junctions between semiconductors of different families", "design": {"substrate": "Ge", "face": "110", "first": "Ge", "second": "In0.25Al0.75As0.375P0.625"}, "junction": "Ge/In₀.₂₅Al₀.₇₅As₀.₃₇₅P₀.₆₂₅ on Ge(110)", "substrate": "Ge", "face": "110", "method": "VASP. Each layer is strained to the substrate's lattice and relaxed in r²SCAN+rVV10. Its band edges are HSE06's, plus the shift that spin–orbit coupling gives the valence edge in r²SCAN. A superlattice of the two, relaxed in r²SCAN, lines them up. An alloy's conduction edge is the centre of its lowest unfolded valley. Its valence edge comes from the centre of its cell's three top levels, split again by the standard three-band formula, with its parents' calculated splitting under this strain and the cell's own strength of spin–orbit coupling.", "check_against_measurements": {"summary": "Against 14 measured junctions between families, the barrier for holes missed by 0.38 eV on average and by up to 0.75. Ten have germanium or its tin alloy as one side, six of them from one laboratory, and all ten steps came out too large in size. Only two join a III–V to a II–VI, and both came out about 0.2 eV too small. The other two, with silicon and copper chloride, came out 0.6 eV too small, and silicon-rich layers were left out of these rules after that was seen. Ten were measured on (001), where the offset depends on the interface's make-up, and all were calculated on (110). Barriers for electrons missed by 0.34 on average, their changes were no better than predicting none, and the gaps weren't scored.", "properties": {"barrier for holes": {"bar": "missed, with values 0.38 eV off on average against a bar of 0.34, though its error in a change is 0.17 where predicting no change has 0.49", "least_change_taken_as_resolved": "0.65 eV"}}, "failed": {"barrier for electrons": "an error in a change of 0.34 eV, against a bar of 0.17 and 0.33 for predicting no change"}}, "limits": "The atoms are at rest and the interfaces abrupt. Each layer is taken as coherent and uniform, whether or not it could be grown so. This method's gaps are mostly too small, by up to about 0.3 eV in cubic III–V compounds, 0.5 in cubic II–VI ones and 0.9 in ZnO, so it can close a narrow gap that is really open. Real interfaces between families mix and dope each other, which is left out. Against the centre of the top levels in cells of 256 atoms, in r²SCAN without spin–orbit coupling, an alloy's valence edge was mostly within 0.04 eV, but up to 0.12 too low in alloys of very unlike anions, whose highest, partly localised level lay up to 0.18 above it. The small cell also mixes the valleys, so the conduction edge can lie 0.3 eV above the cell's lowest level, and is then uncertain by about 0.1.", "definition": "A barrier is the step in energy that a carrier meets in passing from the first layer into the second, as the mean of the superlattice's two interfaces. For electrons it is the second layer's conduction edge less the first's, and for holes the first layer's valence edge less the second's.", "barriers_eV": {"HSE06": {"electrons": 0.007, "holes": 1.247}, "HSE06 with spin–orbit coupling": {"electrons": 0.007, "holes": 1.283}}, "alignment_as_calculated": "of type I, with both carriers in the first layer, though its smaller barrier is near enough to zero for the method's error to change the type", "first_layer": {"material": "Ge", "cell": "four atoms", "unstrained_a_by_Vegards_law_A": 5.65, "mean_strain_in_plane_percent": 0.0, "strain_along_growth_axis_percent": -0.0, "mean_tensile_stress_in_plane_GPa": -0.1, "mean_bond_lengths_A": {"Ge–Ge": 2.447}, "band_gap_eV": {"HSE06": 0.812, "HSE06 with spin–orbit coupling": 0.716}, "HSE06_valleys_above_conduction_edge_eV": {"L": [-0.0, -0.0, 0.0, 0.0], "Γ": [0.09], "Δ": [0.24, 0.24, 0.24], "X": [0.44, 0.44, 0.44]}, "r2SCAN_splitting_of_top_two_valence_bands_eV": 0.0, "structure_before_relaxing": {"cell_A": [[3.995, 0.0, 0.0], [0.0, 5.65, 0.0], [0.0, 0.0, 3.995]], "symbols": ["Ge", "Ge", "Ge", "Ge"], "positions_A": [[0.0, 0.0, 0.999], [0.0, 1.412, 2.996], [1.998, 2.825, 2.996], [1.998, 4.238, 0.999]]}, "structure_after_relaxing": {"cell_A": [[3.995, 0.0, 0.0], [0.0, 5.65, 0.0], [0.0, 0.0, 3.995]], "symbols": ["Ge", "Ge", "Ge", "Ge"], "positions_A": [[0.0, 0.0, 0.999], [0.0, 1.412, 2.996], [1.998, 2.825, 2.996], [1.998, 4.238, 0.999]]}}, "second_layer": {"material": "In0.25Al0.75As0.375P0.625", "cell": "one special quasirandom structure of 32 atoms", "unstrained_a_by_Vegards_law_A": 5.645, "mean_strain_in_plane_percent": 0.09, "strain_along_growth_axis_percent": -0.14, "mean_tensile_stress_in_plane_GPa": 0.5, "mean_bond_lengths_A": {"Al–As": 2.456, "Al–P": 2.385, "In–As": 2.581, "In–P": 2.538}, "band_gap_eV": {"HSE06": 2.066, "HSE06 with spin–orbit coupling": 2.006}, "HSE06_valleys_above_conduction_edge_eV": {"X": [0.07, 0.07, 0.0], "Δ": [0.18, 0.18, 0.12], "Γ": [0.68], "L": [0.74, 0.74, 0.74, 0.75]}, "splitting_of_top_two_valence_bands_from_its_parents_under_this_strain_eV": 0.007, "small_cells_own_highest_level_above_the_valence_edge_eV": 0.108, "structure_before_relaxing": {"cell_A": [[7.99, 0.0, 0.0], [0.0, 11.3, 0.0], [0.0, 0.0, 7.979]], "symbols": ["Al", "As", "In", "As", "Al", "As", "Al", "P", "In", "P", "In", "P", "Al", "P", "Al", "P", "Al", "P", "Al", "As", "Al", "P", "Al", "As", "In", "P", "Al", "As", "Al", "P", "Al", "P"], "positions_A": [[0.0, 0.0, 0.997], [0.0, 1.412, 2.992], [1.998, 2.825, 2.992], [1.998, 4.238, 0.997], [0.0, 0.0, 4.987], [0.0, 1.412, 6.982], [1.998, 2.825, 6.982], [1.998, 4.238, 4.987], [0.0, 5.65, 0.997], [0.0, 7.062, 2.992], [1.998, 8.475, 2.992], [1.998, 9.888, 0.997], [0.0, 5.65, 4.987], [0.0, 7.062, 6.982], [1.998, 8.475, 6.982], [1.998, 9.888, 4.987], [3.995, 0.0, 0.997], [3.995, 1.412, 2.992], [5.993, 2.825, 2.992], [5.993, 4.238, 0.997], [3.995, 0.0, 4.987], [3.995, 1.412, 6.982], [5.993, 2.825, 6.982], [5.993, 4.238, 4.987], [3.995, 5.65, 0.997], [3.995, 7.062, 2.992], [5.993, 8.475, 2.992], [5.993, 9.888, 0.997], [3.995, 5.65, 4.987], [3.995, 7.062, 6.982], [5.993, 8.475, 6.982], [5.993, 9.888, 4.987]]}, "structure_after_relaxing": {"cell_A": [[7.99, 0.0, 0.0], [0.0, 11.3, 0.0], [0.0, 0.0, 7.972]], "symbols": ["Al", "As", "In", "As", "Al", "As", "Al", "P", "In", "P", "In", "P", "Al", "P", "Al", "P", "Al", "P", "Al", "As", "Al", "P", "Al", "As", "In", "P", "Al", "As", "Al", "P", "Al", "P"], "positions_A": [[0.022, -0.054, 0.955], [-0.08, 1.276, 3.007], [2.036, 2.786, 3.078], [2.008, 4.173, 0.903], [-0.022, -0.09, 5.014], [0.006, 1.397, 6.945], [2.045, 2.796, 6.89], [2.008, 4.351, 5.084], [-0.042, 5.725, 0.967], [-0.085, 7.087, 3.104], [2.003, 8.535, 3.017], [2.016, 9.948, 0.895], [0.016, 5.684, 5.018], [0.006, 7.197, 6.862], [2.006, 8.54, 6.94], [2.014, 9.997, 5.08], [3.981, 0.014, 0.961], [4.072, 1.272, 3.009], [5.945, 2.726, 3.036], [5.976, 4.053, 1.0], [4.022, -0.022, 5.008], [3.99, 1.385, 6.943], [5.945, 2.742, 6.94], [5.978, 4.241, 4.997], [4.032, 5.749, 0.968], [4.081, 7.09, 3.106], [5.989, 8.485, 3.074], [5.98, 9.839, 0.987], [3.977, 5.699, 5.016], [3.991, 7.197, 6.86], [5.988, 8.489, 6.898], [5.98, 9.894, 4.997]]}}, "superlattice_before_relaxing": {"cell_A": [[7.99, 0.0, 0.0], [0.0, 11.3, 0.0], [0.0, 0.0, 31.926]], "symbols": ["Ge", "Ge", "Ge", "Ge", "Ge", "Ge", "Ge", "Ge", "Ge", "Ge", "Ge", "Ge", "Ge", "Ge", "Ge", "Ge", "Ge", "Ge", "Ge", "Ge", "Ge", "Ge", "Ge", "Ge", "Ge", "Ge", "Ge", "Ge", "Ge", "Ge", "Ge", "Ge", "Ge", "Ge", "Ge", "Ge", "Ge", "Ge", "Ge", "Ge", "Ge", "Ge", "Ge", "Ge", "Ge", "Ge", "Ge", "Ge", "Ge", "Ge", "Ge", "Ge", "Ge", "Ge", "Ge", "Ge", "Ge", "Ge", "Ge", "Ge", "Ge", "Ge", "Ge", "Ge", "Al", "As", "In", "As", "Al", "As", "Al", "P", "In", "P", "In", "P", "Al", "P", "Al", "P", "Al", "P", "Al", "As", "Al", "P", "Al", "As", "In", "P", "Al", "As", "Al", "P", "Al", "P", "Al", "As", "In", "As", "Al", "As", "Al", "P", "In", "P", "In", "P", "Al", "P", "Al", "P", "Al", "P", "Al", "As", "Al", "P", "Al", "As", "In", "P", "Al", "As", "Al", "P", "Al", "P"], "positions_A": [[7.99, 0.0, 0.999], [7.99, 1.412, 2.996], [1.998, 2.825, 2.996], [1.998, 4.238, 0.999], [7.99, 0.0, 4.994], [7.99, 1.412, 6.992], [1.998, 2.825, 6.992], [1.998, 4.238, 4.994], [7.99, 0.0, 8.989], [7.99, 1.412, 10.987], [1.998, 2.825, 10.987], [1.998, 4.238, 8.989], [7.99, 0.0, 12.984], [7.99, 1.412, 14.982], [1.998, 2.825, 14.982], [1.998, 4.238, 12.984], [7.99, 5.65, 0.999], [7.99, 7.062, 2.996], [1.998, 8.475, 2.996], [1.998, 9.888, 0.999], [7.99, 5.65, 4.994], [7.99, 7.062, 6.992], [1.998, 8.475, 6.992], [1.998, 9.888, 4.994], [7.99, 5.65, 8.989], [7.99, 7.062, 10.987], [1.998, 8.475, 10.987], [1.998, 9.888, 8.989], [7.99, 5.65, 12.984], [7.99, 7.062, 14.982], [1.998, 8.475, 14.982], [1.998, 9.888, 12.984], [3.995, 0.0, 0.999], [3.995, 1.412, 2.996], [5.993, 2.825, 2.996], [5.993, 4.238, 0.999], [3.995, 0.0, 4.994], [3.995, 1.412, 6.992], [5.993, 2.825, 6.992], [5.993, 4.238, 4.994], [3.995, 0.0, 8.989], [3.995, 1.412, 10.987], [5.993, 2.825, 10.987], [5.993, 4.238, 8.989], [3.995, 0.0, 12.984], [3.995, 1.412, 14.982], [5.993, 2.825, 14.982], [5.993, 4.238, 12.984], [3.995, 5.65, 0.999], [3.995, 7.062, 2.996], [5.993, 8.475, 2.996], [5.993, 9.888, 0.999], [3.995, 5.65, 4.994], [3.995, 7.062, 6.992], [5.993, 8.475, 6.992], [5.993, 9.888, 4.994], [3.995, 5.65, 8.989], [3.995, 7.062, 10.987], [5.993, 8.475, 10.987], [5.993, 9.888, 8.989], [3.995, 5.65, 12.984], [3.995, 7.062, 14.982], [5.993, 8.475, 14.982], [5.993, 9.888, 12.984], [0.022, 11.246, 16.935], [7.91, 1.276, 18.988], [2.036, 2.786, 19.058], [2.008, 4.173, 16.884], [7.968, 11.21, 20.995], [0.006, 1.397, 22.926], [2.045, 2.796, 22.871], [2.008, 4.351, 21.065], [7.949, 5.725, 16.947], [7.905, 7.087, 19.085], [2.003, 8.535, 18.997], [2.016, 9.948, 16.876], [0.016, 5.684, 20.998], [0.006, 7.197, 22.843], [2.006, 8.54, 22.92], [2.014, 9.997, 21.061], [3.981, 0.014, 16.941], [4.072, 1.272, 18.99], [5.945, 2.726, 19.017], [5.976, 4.053, 16.981], [4.022, 11.278, 20.989], [3.99, 1.385, 22.924], [5.945, 2.742, 22.921], [5.978, 4.241, 20.978], [4.032, 5.749, 16.948], [4.081, 7.09, 19.087], [5.989, 8.485, 19.055], [5.98, 9.839, 16.967], [3.977, 5.699, 20.997], [3.991, 7.197, 22.841], [5.988, 8.489, 22.879], [5.98, 9.894, 20.977], [0.022, 11.246, 24.908], [7.91, 1.276, 26.96], [2.036, 2.786, 27.031], [2.008, 4.173, 24.856], [7.968, 11.21, 28.967], [0.006, 1.397, 30.898], [2.045, 2.796, 30.843], [2.008, 4.351, 29.037], [7.949, 5.725, 24.92], [7.905, 7.087, 27.057], [2.003, 8.535, 26.97], [2.016, 9.948, 24.848], [0.016, 5.684, 28.971], [0.006, 7.197, 30.815], [2.006, 8.54, 30.893], [2.014, 9.997, 29.033], [3.981, 0.014, 24.914], [4.072, 1.272, 26.962], [5.945, 2.726, 26.989], [5.976, 4.053, 24.953], [4.022, 11.278, 28.961], [3.99, 1.385, 30.896], [5.945, 2.742, 30.894], [5.978, 4.241, 28.95], [4.032, 5.749, 24.921], [4.081, 7.09, 27.059], [5.989, 8.485, 27.027], [5.98, 9.839, 24.94], [3.977, 5.699, 28.97], [3.991, 7.197, 30.813], [5.988, 8.489, 30.851], [5.98, 9.894, 28.95]]}, "superlattice_after_relaxing": {"cell_A": [[7.99, 0.0, 0.0], [0.0, 11.3, 0.0], [0.0, 0.0, 31.926]], "symbols": ["Ge", "Ge", "Ge", "Ge", "Ge", "Ge", "Ge", "Ge", "Ge", "Ge", "Ge", "Ge", "Ge", "Ge", "Ge", "Ge", "Ge", "Ge", "Ge", "Ge", "Ge", "Ge", "Ge", "Ge", "Ge", "Ge", "Ge", "Ge", "Ge", "Ge", "Ge", "Ge", "Ge", "Ge", "Ge", "Ge", "Ge", "Ge", "Ge", "Ge", "Ge", "Ge", "Ge", "Ge", "Ge", "Ge", "Ge", "Ge", "Ge", "Ge", "Ge", "Ge", "Ge", "Ge", "Ge", "Ge", "Ge", "Ge", "Ge", "Ge", "Ge", "Ge", "Ge", "Ge", "Al", "As", "In", "As", "Al", "As", "Al", "P", "In", "P", "In", "P", "Al", "P", "Al", "P", "Al", "P", "Al", "As", "Al", "P", "Al", "As", "In", "P", "Al", "As", "Al", "P", "Al", "P", "Al", "As", "In", "As", "Al", "As", "Al", "P", "In", "P", "In", "P", "Al", "P", "Al", "P", "Al", "P", "Al", "As", "Al", "P", "Al", "As", "In", "P", "Al", "As", "Al", "P", "Al", "P"], "positions_A": [[7.995, 0.028, 1.015], [7.99, 1.539, 2.947], [1.997, 2.959, 2.963], [2.007, 4.29, 0.921], [7.989, 0.125, 4.946], [7.99, 1.525, 6.95], [1.997, 2.939, 6.963], [1.996, 4.352, 4.968], [7.989, 0.117, 8.951], [7.991, 1.551, 10.932], [1.998, 2.96, 10.951], [1.999, 4.363, 8.949], [7.997, 0.135, 12.914], [7.991, 1.399, 14.991], [2.0, 2.807, 14.895], [1.997, 4.341, 12.975], [7.993, 5.712, 0.955], [7.989, 7.189, 2.927], [2.001, 8.604, 2.982], [2.001, 9.912, 0.929], [7.989, 5.768, 4.931], [7.99, 7.188, 6.931], [1.999, 8.601, 6.968], [1.996, 10.011, 4.973], [7.989, 5.769, 8.926], [7.99, 7.16, 10.935], [1.999, 8.571, 10.963], [1.999, 10.004, 8.975], [8.0, 5.774, 12.951], [7.987, 7.206, 14.927], [2.002, 8.612, 14.924], [1.997, 10.028, 12.929], [3.988, 0.06, 0.949], [3.995, 1.541, 2.922], [5.993, 2.962, 2.959], [5.982, 4.299, 0.915], [3.996, 0.121, 4.928], [3.996, 1.525, 6.939], [5.994, 2.938, 6.97], [5.994, 4.348, 4.972], [3.998, 0.121, 8.951], [3.996, 1.55, 10.943], [5.994, 2.964, 10.977], [5.992, 4.358, 8.962], [3.99, 0.132, 12.932], [3.997, 1.397, 15.018], [5.992, 2.798, 14.911], [5.995, 4.359, 13.004], [3.992, 5.728, 0.98], [3.996, 7.192, 2.949], [5.989, 8.61, 2.96], [5.988, 9.925, 0.904], [3.997, 5.762, 4.939], [3.996, 7.187, 6.932], [5.992, 8.601, 6.959], [5.994, 10.009, 4.962], [3.997, 5.77, 8.925], [3.997, 7.16, 10.932], [5.993, 8.576, 10.966], [5.992, 10.0, 8.969], [3.988, 5.768, 12.941], [4.0, 7.206, 14.906], [5.991, 8.592, 14.887], [5.995, 10.045, 12.927], [0.016, 11.198, 16.964], [7.915, 1.158, 19.054], [2.034, 2.671, 19.085], [2.002, 4.116, 16.939], [7.971, 11.086, 21.053], [0.005, 1.286, 22.971], [2.044, 2.683, 22.905], [2.01, 4.234, 21.098], [7.932, 5.668, 17.003], [7.907, 6.972, 19.172], [2.0, 8.412, 19.024], [2.009, 9.891, 16.927], [0.019, 5.566, 21.066], [0.005, 7.076, 22.906], [2.005, 8.416, 22.956], [2.014, 9.872, 21.097], [3.988, -0.064, 17.036], [4.068, 1.158, 19.086], [5.947, 2.589, 19.059], [5.983, 3.966, 17.046], [4.018, 11.155, 21.063], [3.989, 1.275, 22.978], [5.944, 2.629, 22.943], [5.979, 4.129, 21.002], [4.05, 5.681, 16.98], [4.078, 6.972, 19.154], [5.99, 8.35, 19.114], [5.989, 9.776, 17.051], [3.976, 5.584, 21.056], [3.992, 7.077, 22.901], [5.988, 8.368, 22.918], [5.978, 9.779, 21.021], [0.021, 11.131, 24.946], [7.911, 1.147, 27.007], [2.034, 2.662, 27.052], [2.008, 4.061, 24.888], [7.965, 11.09, 29.024], [0.001, 1.383, 30.892], [2.048, 2.788, 30.894], [2.009, 4.257, 29.028], [7.947, 5.61, 24.983], [7.906, 6.996, 27.109], [2.0, 8.444, 26.992], [2.015, 9.839, 24.868], [0.01, 5.563, 28.995], [-0.001, 7.02, 30.892], [2.0, 8.38, 30.916], [2.014, 9.873, 29.078], [3.981, -0.103, 24.951], [4.07, 1.146, 26.997], [5.944, 2.592, 26.994], [5.975, 3.938, 24.974], [4.023, 11.163, 29.0], [3.992, 1.365, 30.872], [5.94, 2.749, 30.924], [5.978, 4.134, 28.911], [4.033, 5.636, 24.986], [4.079, 7.002, 27.115], [5.989, 8.386, 27.051], [5.98, 9.729, 24.966], [3.984, 5.584, 29.003], [3.996, 7.023, 30.911], [5.99, 8.372, 30.9], [5.977, 9.767, 28.985]]}, "run_times": ["r²SCAN+rVV10 relaxation of a strained layer in VASP, 2 runs (4 to 32 atoms): 65 to 1,492 s each on 16 vCPUs (AMD EPYC, Intel Xeon).", "r²SCAN and HSE06 levels of a strained layer in VASP, 2 runs (4 to 32 atoms): 246 to 862 s each on 16 vCPUs (AMD EPYC, Intel Xeon).", "r²SCAN levels of a strained layer, without and with spin–orbit coupling, in VASP, 2 runs (4 to 32 atoms): 62 to 323 s each on 16 vCPUs (AMD EPYC, Intel Xeon).", "r²SCAN relaxation of the superlattice in VASP (128 atoms): 1,822 s on 60 vCPUs (Intel Xeon)."]}